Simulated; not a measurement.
{"series": "Hyperfine couplings: oxygen vacancies in amorphous InGaZnO₄", "what_changes": "its density, by the room that its melt was given", "about": "These values are gathered from the members' own records, and the series may have further members that aren't given here. A pair of members is compared in the methods that have both. The methods disagree on it if two put it in opposite orders, each by more than any stated margin, and it's otherwise too close to tell if one is within that margin. Signs are counted likewise. A percentage is null where the mean size is within the margin. Agreement between methods doesn't show that they're right.", "quantities": [{"quantity": "the mean over a film of the standard deviation of the whole ESR pattern at charge +1, in mT", "methods_and_checks": ["Plane-wave PAW DFT in VASP 6.6.1, with the potentials In_d, Ga_d_GW, Zn, O and H, at 450 eV, in a periodic amorphous cell of about 72 metal atoms, made self-consistent at the one k-point (¼, ¼, ¼). Each run begins with a rough one in PBEsol, which in a charged cell gives a BRMIX warning, as it starts from neutral atoms. Every run is a single point at a structure that r²SCAN relaxed in our DFT code, in a cell that a learned potential had quenched. A defect's structure is a minimum from a search about one site. It needn't be the lowest there, nor its charge the stable one. The cell has one defect for about 100 O, and a uniform background cancels any charge. Its O are matched to the perfect film's by the least movement, which also names any vacant site, and a distance from the defect is from the nearest of that site and its H. r²SCAN and LAK are meta-GGAs, and HSE06 is a screened hybrid. A hyperfine coupling, as ESR or ENDOR sees it, is between the cell's one unpaired electron and a nucleus, with the atoms at rest, scalar relativity and no spin–orbit coupling. It has an isotropic (Fermi contact) part and a dipolar one, and its principal values include both. The core's polarisation is included for O, and left out for the metals. The nuclear g-factors are 5.586 for ¹H, −0.758 for ¹⁷O, 1.231 for ¹¹⁵In, 1.344 for ⁶⁹Ga and 0.350 for ⁶⁷Zn, from PySCF's table. An atom's spin is that within its own sphere, so the atoms' spins add up to less than one, and H's small sphere holds only about 37% of a neutral H atom's. The spread is the share of the atoms over which the spin lies, by the participation ratio of their spins' sizes. The pattern's standard deviation is that in field of all the ESR lines together, resolved splittings included, from the couplings of all the cell's In, Ga and H, taken as those isotopes, over all directions, at a g of 2 and in a much greater field. It isn't one line's width, and where one nucleus gives most of it, ESR may see separate lines. In, Ga and Zn count as bonded to O within 2.65, 2.35 and 2.5 Å, and to H within 2.45, 2.2 and 2.25, and H to O within 1.3. Such a form is almost never the stable one, and many sites have none. Of about 2,100, 99% lay over the mean of the two neighbouring charges in HSE06, and a neutral H atom by 1.7 to 3.2 eV. In eight small radicals in r²SCAN, each element's largest principal values were on average within 3% of those of PySCF with all electrons. In another, whose spin lies in a p orbital of O, r²SCAN's isotropic part there was 50% too large, and HSE06's 4%. At a Zn with spin in its d shell, the core's term that is left out can exceed the isotropic coupling. In six defects' cells in r²SCAN, four k-points moved the largest isotropic coupling by at most 3%, though in three the gap closed, so a larger cell, which wasn't tried, might not hold the electron so. LAK's and HSE06's values are at r²SCAN's structure, and would differ at their own. No second code has repeated a film. Against the largest principal values at ten nuclei, of interstitial Zn in ZnSe, H in CaF₂, muonium in MgO and the radicals ZnH, GaO and InO, HSE06's median miss was 5%, with eight within 30%, which passes our bars of 15% and three quarters. r²SCAN's was 5%, and LAK's 6%. But the only Ga and In among them, in GaO and InO, were 46 and 68% too small in HSE06, 30 and 44% in r²SCAN, and 10 and 12% in LAK. We found no measured coupling of a vacancy, or in a film. Sites with no such form, which can be most of them, give no value. Two sites that lead to one form count once, and a quantity is over those that have it in all its methods. The methods share their atoms, so they can agree on a difference that is only the sample's scatter."], "members": [{"member": "5.84 g/cm³, cooled at 10 K/ps", "note": "Over 53 values, with a standard error of about 19.8. In 28, the form is shallow in r²SCAN, and may ionise in a larger cell. In 5, the form lies over another that a wider search found at its site. In 2, the form relaxes to another structure in HSE06, and ionises.", "r²SCAN": 182.2, "LAK": 182.8, "HSE06": 196.5}, {"member": "5.53 g/cm³, cooled at 10 K/ps", "note": "Over 29 values, with a standard error of about 28.6. In 5, the form is shallow in r²SCAN, and may ionise in a larger cell. In 2, the form lies over another that a wider search found at its site.", "r²SCAN": 192.1, "LAK": 191.0, "HSE06": 206.3}, {"member": "5.24 g/cm³, cooled at 10 K/ps", "note": "Over 34 values, with a standard error of about 28.1. In 2, the form is shallow in r²SCAN, and may ionise in a larger cell. In 5, the form lies over another that a wider search found at its site. In 2, the form relaxes to another structure in HSE06.", "r²SCAN": 182.1, "LAK": 180.8, "HSE06": 195.1}, {"member": "4.75 g/cm³, cooled at 10 K/ps", "note": "Over 33 values, with a standard error of about 31.0. In 2, the form is shallow in r²SCAN, and may ionise in a larger cell. In 5, the form lies over another that a wider search found at its site.", "r²SCAN": 282.6, "LAK": 279.2, "HSE06": 302.5}], "agreement": {"margin": 43.8, "all methods": {"on_each_member's_sign": {"agree": 4, "disagree": 0}, "on_each_pair's_order": {"agree": 3, "disagree": 0, "too_close_to_tell": 3}}, "LAK against r²SCAN": {"on_each_member's_sign": {"agree": 4, "disagree": 0}, "on_each_pair's_order": {"agree": 3, "disagree": 0, "too_close_to_tell": 3}, "mean_difference": -1.3, "mean_absolute_difference_as_percent_of_the_mean_size": 0.8, "mean_absolute_difference_in_changes_between_members_as_percent_of_their_mean_size": 3.9}, "HSE06 against r²SCAN": {"on_each_member's_sign": {"agree": 4, "disagree": 0}, "on_each_pair's_order": {"agree": 3, "disagree": 0, "too_close_to_tell": 3}, "mean_difference": 15.4, "mean_absolute_difference_as_percent_of_the_mean_size": 7.3, "mean_absolute_difference_in_changes_between_members_as_percent_of_their_mean_size": 6.7}}}, {"quantity": "the mean over a film of ¹¹⁵In's isotropic coupling at the metal with the most spin at charge +1, in MHz", "methods_and_checks": ["Plane-wave PAW DFT in VASP 6.6.1, with the potentials In_d, Ga_d_GW, Zn, O and H, at 450 eV, in a periodic amorphous cell of about 72 metal atoms, made self-consistent at the one k-point (¼, ¼, ¼). Each run begins with a rough one in PBEsol, which in a charged cell gives a BRMIX warning, as it starts from neutral atoms. Every run is a single point at a structure that r²SCAN relaxed in our DFT code, in a cell that a learned potential had quenched. A defect's structure is a minimum from a search about one site. It needn't be the lowest there, nor its charge the stable one. The cell has one defect for about 100 O, and a uniform background cancels any charge. Its O are matched to the perfect film's by the least movement, which also names any vacant site, and a distance from the defect is from the nearest of that site and its H. r²SCAN and LAK are meta-GGAs, and HSE06 is a screened hybrid. A hyperfine coupling, as ESR or ENDOR sees it, is between the cell's one unpaired electron and a nucleus, with the atoms at rest, scalar relativity and no spin–orbit coupling. It has an isotropic (Fermi contact) part and a dipolar one, and its principal values include both. The core's polarisation is included for O, and left out for the metals. The nuclear g-factors are 5.586 for ¹H, −0.758 for ¹⁷O, 1.231 for ¹¹⁵In, 1.344 for ⁶⁹Ga and 0.350 for ⁶⁷Zn, from PySCF's table. An atom's spin is that within its own sphere, so the atoms' spins add up to less than one, and H's small sphere holds only about 37% of a neutral H atom's. The spread is the share of the atoms over which the spin lies, by the participation ratio of their spins' sizes. The pattern's standard deviation is that in field of all the ESR lines together, resolved splittings included, from the couplings of all the cell's In, Ga and H, taken as those isotopes, over all directions, at a g of 2 and in a much greater field. It isn't one line's width, and where one nucleus gives most of it, ESR may see separate lines. In, Ga and Zn count as bonded to O within 2.65, 2.35 and 2.5 Å, and to H within 2.45, 2.2 and 2.25, and H to O within 1.3. Such a form is almost never the stable one, and many sites have none. Of about 2,100, 99% lay over the mean of the two neighbouring charges in HSE06, and a neutral H atom by 1.7 to 3.2 eV. In eight small radicals in r²SCAN, each element's largest principal values were on average within 3% of those of PySCF with all electrons. In another, whose spin lies in a p orbital of O, r²SCAN's isotropic part there was 50% too large, and HSE06's 4%. At a Zn with spin in its d shell, the core's term that is left out can exceed the isotropic coupling. In six defects' cells in r²SCAN, four k-points moved the largest isotropic coupling by at most 3%, though in three the gap closed, so a larger cell, which wasn't tried, might not hold the electron so. LAK's and HSE06's values are at r²SCAN's structure, and would differ at their own. No second code has repeated a film. Against the largest principal values at ten nuclei, of interstitial Zn in ZnSe, H in CaF₂, muonium in MgO and the radicals ZnH, GaO and InO, HSE06's median miss was 5%, with eight within 30%, which passes our bars of 15% and three quarters. r²SCAN's was 5%, and LAK's 6%. But the only Ga and In among them, in GaO and InO, were 46 and 68% too small in HSE06, 30 and 44% in r²SCAN, and 10 and 12% in LAK. We found no measured coupling of a vacancy, or in a film. Sites with no such form, which can be most of them, give no value. Two sites that lead to one form count once, and a quantity is over those that have it in all its methods. The methods share their atoms, so they can agree on a difference that is only the sample's scatter."], "members": [{"member": "5.84 g/cm³, cooled at 10 K/ps", "note": "Over 24 values, with a standard error of about 223. In 15, the form is shallow in r²SCAN, and may ionise in a larger cell. In 2, the form lies over another that a wider search found at its site. In 1, the form relaxes to another structure in HSE06, and ionises.", "r²SCAN": 2917.0, "LAK": 2943.0, "HSE06": 3191.0}, {"member": "5.53 g/cm³, cooled at 10 K/ps", "note": "Over 13 values, with a standard error of about 393. In 1, the form lies over another that a wider search found at its site. In 2, the form is shallow in r²SCAN, and may ionise in a larger cell.", "r²SCAN": 2935.0, "LAK": 2957.0, "HSE06": 3181.0}, {"member": "5.24 g/cm³, cooled at 10 K/ps", "note": "Over 12 values, with a standard error of about 354. In 2, the form is shallow in r²SCAN, and may ionise in a larger cell. In 1, the form lies over another that a wider search found at its site.", "r²SCAN": 3517.0, "LAK": 3484.0, "HSE06": 3836.0}, {"member": "4.75 g/cm³, cooled at 10 K/ps", "note": "Over 22 values, with a standard error of about 342. In 2, the form is shallow in r²SCAN, and may ionise in a larger cell. In 4, the form lies over another that a wider search found at its site.", "r²SCAN": 3479.0, "LAK": 3459.0, "HSE06": 3739.0}], "agreement": {"margin": 556.0, "all methods": {"on_each_member's_sign": {"agree": 4, "disagree": 0}, "on_each_pair's_order": {"agree": 0, "disagree": 0, "too_close_to_tell": 6}}, "LAK against r²SCAN": {"on_each_member's_sign": {"agree": 4, "disagree": 0}, "on_each_pair's_order": {"agree": 0, "disagree": 0, "too_close_to_tell": 6}, "mean_difference": -1.25, "mean_absolute_difference_as_percent_of_the_mean_size": 0.8, "mean_absolute_difference_in_changes_between_members_as_percent_of_their_mean_size": null}, "HSE06 against r²SCAN": {"on_each_member's_sign": {"agree": 4, "disagree": 0}, "on_each_pair's_order": {"agree": 2, "disagree": 0, "too_close_to_tell": 4}, "mean_difference": 275.0, "mean_absolute_difference_as_percent_of_the_mean_size": 8.6, "mean_absolute_difference_in_changes_between_members_as_percent_of_their_mean_size": null}}}, {"quantity": "the mean over a film of ⁶⁹Ga's isotropic coupling at the metal with the most spin at charge +1, in MHz", "methods_and_checks": ["Plane-wave PAW DFT in VASP 6.6.1, with the potentials In_d, Ga_d_GW, Zn, O and H, at 450 eV, in a periodic amorphous cell of about 72 metal atoms, made self-consistent at the one k-point (¼, ¼, ¼). Each run begins with a rough one in PBEsol, which in a charged cell gives a BRMIX warning, as it starts from neutral atoms. Every run is a single point at a structure that r²SCAN relaxed in our DFT code, in a cell that a learned potential had quenched. A defect's structure is a minimum from a search about one site. It needn't be the lowest there, nor its charge the stable one. The cell has one defect for about 100 O, and a uniform background cancels any charge. Its O are matched to the perfect film's by the least movement, which also names any vacant site, and a distance from the defect is from the nearest of that site and its H. r²SCAN and LAK are meta-GGAs, and HSE06 is a screened hybrid. A hyperfine coupling, as ESR or ENDOR sees it, is between the cell's one unpaired electron and a nucleus, with the atoms at rest, scalar relativity and no spin–orbit coupling. It has an isotropic (Fermi contact) part and a dipolar one, and its principal values include both. The core's polarisation is included for O, and left out for the metals. The nuclear g-factors are 5.586 for ¹H, −0.758 for ¹⁷O, 1.231 for ¹¹⁵In, 1.344 for ⁶⁹Ga and 0.350 for ⁶⁷Zn, from PySCF's table. An atom's spin is that within its own sphere, so the atoms' spins add up to less than one, and H's small sphere holds only about 37% of a neutral H atom's. The spread is the share of the atoms over which the spin lies, by the participation ratio of their spins' sizes. The pattern's standard deviation is that in field of all the ESR lines together, resolved splittings included, from the couplings of all the cell's In, Ga and H, taken as those isotopes, over all directions, at a g of 2 and in a much greater field. It isn't one line's width, and where one nucleus gives most of it, ESR may see separate lines. In, Ga and Zn count as bonded to O within 2.65, 2.35 and 2.5 Å, and to H within 2.45, 2.2 and 2.25, and H to O within 1.3. Such a form is almost never the stable one, and many sites have none. Of about 2,100, 99% lay over the mean of the two neighbouring charges in HSE06, and a neutral H atom by 1.7 to 3.2 eV. In eight small radicals in r²SCAN, each element's largest principal values were on average within 3% of those of PySCF with all electrons. In another, whose spin lies in a p orbital of O, r²SCAN's isotropic part there was 50% too large, and HSE06's 4%. At a Zn with spin in its d shell, the core's term that is left out can exceed the isotropic coupling. In six defects' cells in r²SCAN, four k-points moved the largest isotropic coupling by at most 3%, though in three the gap closed, so a larger cell, which wasn't tried, might not hold the electron so. LAK's and HSE06's values are at r²SCAN's structure, and would differ at their own. No second code has repeated a film. Against the largest principal values at ten nuclei, of interstitial Zn in ZnSe, H in CaF₂, muonium in MgO and the radicals ZnH, GaO and InO, HSE06's median miss was 5%, with eight within 30%, which passes our bars of 15% and three quarters. r²SCAN's was 5%, and LAK's 6%. But the only Ga and In among them, in GaO and InO, were 46 and 68% too small in HSE06, 30 and 44% in r²SCAN, and 10 and 12% in LAK. We found no measured coupling of a vacancy, or in a film. Sites with no such form, which can be most of them, give no value. Two sites that lead to one form count once, and a quantity is over those that have it in all its methods. The methods share their atoms, so they can agree on a difference that is only the sample's scatter."], "members": [{"member": "5.84 g/cm³, cooled at 10 K/ps", "note": "Over 25 values, with a standard error of about 154. In 11, the form is shallow in r²SCAN, and may ionise in a larger cell. In 3, the form lies over another that a wider search found at its site. In 1, the form relaxes to another structure in HSE06, and ionises.", "r²SCAN": 1702.0, "LAK": 1783.0, "HSE06": 1767.0}, {"member": "5.53 g/cm³, cooled at 10 K/ps", "note": "Over 15 values, with a standard error of about 146. In 3, the form is shallow in r²SCAN, and may ionise in a larger cell. In 1, the form lies over another that a wider search found at its site.", "r²SCAN": 1480.0, "LAK": 1528.0, "HSE06": 1525.0}, {"member": "5.24 g/cm³, cooled at 10 K/ps", "note": "Over 21 values, with a standard error of about 157. In 4, the form lies over another that a wider search found at its site. In 2, the form relaxes to another structure in HSE06.", "r²SCAN": 1881.0, "LAK": 1922.0, "HSE06": 1937.0}, {"member": "4.75 g/cm³, cooled at 10 K/ps", "note": "Over 11 values, with a standard error of about 208. In 1, the form lies over another that a wider search found at its site.", "r²SCAN": 1501.0, "LAK": 1531.0, "HSE06": 1531.0}], "agreement": {"margin": 294.0, "all methods": {"on_each_member's_sign": {"agree": 4, "disagree": 0}, "on_each_pair's_order": {"agree": 2, "disagree": 0, "too_close_to_tell": 4}}, "LAK against r²SCAN": {"on_each_member's_sign": {"agree": 4, "disagree": 0}, "on_each_pair's_order": {"agree": 2, "disagree": 0, "too_close_to_tell": 4}, "mean_difference": 50.0, "mean_absolute_difference_as_percent_of_the_mean_size": 3.0, "mean_absolute_difference_in_changes_between_members_as_percent_of_their_mean_size": null}, "HSE06 against r²SCAN": {"on_each_member's_sign": {"agree": 4, "disagree": 0}, "on_each_pair's_order": {"agree": 2, "disagree": 0, "too_close_to_tell": 4}, "mean_difference": 49.0, "mean_absolute_difference_as_percent_of_the_mean_size": 3.0, "mean_absolute_difference_in_changes_between_members_as_percent_of_their_mean_size": null}}}]}